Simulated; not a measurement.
{"formula": "Ti5Ni2Zn4", "space_group": "Pbam", "property": "orbital make-up of the electronic states", "method": {"name": "r²SCAN, with Löwdin's projections of the states", "program": "our DFT code", "known_error": "In our tests on 61 crystals, our DFT code and VASP agreed within 0.05 eV on a centre and 1 point on a share nine times in ten, but another choice of orbitals often changes a share by 10 to 60% of itself, and typically moves a centre by 0.1 eV, or by 0.3 for an early metal's d and 0.7 for a metal's p."}, "notes": ["Our DFT code projects the states on free atoms' orbitals, made orthogonal by Löwdin's method, and our own script averages over energy, so counts and shares are approximate.", "A shell's centre is the mean energy of the middle 80% of its filled states, over all its element's atoms, and its marks are the means around their 10% and 90% points. Its count includes its share of the bonds, so a formally empty shell has one too.", "In our tests against measurement (in arXiv:1505.05245 and arXiv:2007.11150), r²SCAN put the d states of Zn and Cd 1.6 to 3.2 eV too high.", "Energies are from the Fermi level, and states are counted down to −12 eV, or −17 for Ti 3d and Zn 3d. A shell may have gaps between its marks, so its centre is a mean and needn't be a level. Weight in a distant band can pull a mark far out, and the centre too.", "Densities of states are of both spins, and are converged to about 5%, except beside narrow peaks and in dips. Those at the Fermi level are averaged over about 0.1 eV, so beside a steep edge they take in its tail.", "The rest of the states lies in shells that aren't named, such as most elements' outer s, or in no orbital, as between the atoms. Most metals' empty p shells aren't projected on, so their neighbours' counts and shares take in part of that weight.", "The remaining notes are on the crystal's structure and ground state.", "r²SCAN can give a metal moments that are too large, or that the real one lacks, and can choose the wrong order."], "caution": "The crystal's structure or ground state is in some doubt; see the notes after the results.", "structure": {"cell": {"a": 6.802, "b": 15.744, "c": 2.984}, "sites": [["Ti", "2a", 0, 0, 0], ["Ti", "4g", 0.1337, 0.4234, 0], ["Ti", "4g", 0.2441, 0.7187, 0], ["Ni", "4h", 0.0472, 0.3063, 0.5], ["Zn", "4h", 0.0652, 0.8496, 0.5], ["Zn", "4h", 0.2048, 0.5708, 0.5]], "relaxed_in": "r²SCAN", "starting_structure": "a calculated one from the Alexandria database"}, "values": {"filled_shells": {"Ti 3d": {"electrons_per_atom": 3.1, "centre_eV": -1.8, "lower_mark_eV": -4.4, "upper_mark_eV": -0.4}, "Ni 3d": {"electrons_per_atom": 8.8, "centre_eV": -2.85, "lower_mark_eV": -3.7, "upper_mark_eV": -1.8}, "Zn 3d": {"electrons_per_atom": 9.9, "centre_eV": -7.28, "lower_mark_eV": -7.5, "upper_mark_eV": -7.0}}, "states_at_the_fermi_level_per_eV_per_atom": 0.65, "mean_states_per_eV_per_atom_in_ranges_from_the_fermi_level": {"−1.5 to 0 eV": 0.75, "−0.3 to 0 eV": 0.55, "0 to 0.3 eV": 0.8, "0 to 1.5 eV": 0.94}, "shares_at_the_fermi_level_percent": {"Ti 3d": 68, "Ni 3d": 11, "Zn 3d": 1, "the rest": 20}, "states_at_the_fermi_level_per_eV_per_atom_of_its_element": {"Ti 3d": 0.98, "Ni 3d": 0.4, "Zn 3d": 0.016}}, "ground_state": {"method": "r²SCAN", "program": "our DFT code", "energy_above_hull_meV_per_atom": 0, "magnetic_order": "ferromagnetic", "kind_of_order_is_decided_in_this_method": false}, "notes_on_the_results": {"notes": ["Within 1.5 eV of the Fermi level the density of states, per eV and atom and averaged over about 0.1 eV, is highest (1.49) at the upper end of that range. Within 1.5 eV of the Fermi level it is lowest (0.52) at −0.15 eV.", "The remaining notes are on the crystal's structure and ground state.", "The magnetic order is undecided, since the lowest states are too close to rank with confidence."]}, "run_times": {"this_property": ["Our DFT code, r²SCAN single point with density of states (22 atoms, 180 k-points, 1,100-point k-mesh for the density of states, spin-polarised): 2.8 min on 16 vCPUs (AMD EPYC)."]}}